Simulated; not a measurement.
{"formula": "Mg4MnN4", "space_group": "P-1", "property": "relaxed structure and formation energy", "method": {"name": "r²SCAN", "program": "dft", "known_error": "On compounds other than oxides and halides in our tests, it missed measured formation enthalpies by 0.06 eV per atom and volumes by 1.6% on average. Its competing phases and elements may have used any of our builds. Put on one zero, their energies agreed within 0.13 meV per atom in nine of ten, but about one magnetic run in fifty ended in another state."}, "notes": ["A learned potential took the relaxation's first steps, and DFT finished it. No distortion of lower symmetry was looked for, except any that an order of spins or orbitals brings, so the crystal may be unstable against one.", "The hull is built from a list of measured and predicted phases of these elements, in the same method. Most of those were relaxed by a learned potential and then loosely by DFT, which in a few left the potential's cell as it was.", "In our tests the cohesive energies of 22 transition metals missed by 0.4 eV per atom on average, and a compound carries its elements' errors in proportion.", "A label such as Mg1 counts that element's sites, in the structure's order.", "The formation energy is relative to hcp Mg, antiferromagnetic δ-Mn (lower in r²SCAN than its usual form) and N₂ molecules.", "Our list of phases has no other structure of this formula, so none was compared.", "The relaxed crystal is itself among the listed phases, one from the Materials Project.", "r²SCAN can choose the wrong magnetic order, or give one to a crystal that really has none."], "caution": "Some of these results are doubtful; see the notes after them.", "values": {"formation_energy_eV_per_atom": -0.766, "energy_above_hull_meV_per_atom": 126, "cohesive_energy_eV_per_atom": 4.01, "band_gap_eV": 0.4, "gap_is_direct": false, "least_direct_gap_eV": 0.48, "density_g_per_cm3": 3.37, "volume_Å3_per_atom": 11.41, "magnetic_order": "antiferromagnetic", "kind_of_order_is_decided_in_this_method": true, "net_moment_μB_per_formula_unit": 0.0, "dimensions_of_bonding": 3, "is_polar": false, "nearest_neighbours_Å": {"Mn–N": 1.82, "Mg–N": 2.06}, "neighbours": {"Mg1": "4 N at 2.06 to 2.13 Å [MgN₄, with angles of 96 to 124°]", "Mg2 and Mg3": "5 N at 2.12 to 2.28 Å [MgN₅ square pyramid]", "Mg4": "4 N at 2.10 to 2.19 Å [MgN₄, with angles of 89 to 126°]", "Mn": "4 N (1 at 1.82, 2 at 1.87 and 1 at 1.94 Å) [MnN₄ tetrahedron, angles 99 to 125°]", "N1, N2 and N4": "1 Mn at 1.87 to 1.94 Å and 5 Mg at 2.08 to 2.28 Å", "N3": "1 Mn at 1.82 Å and 3 Mg (1 at 2.06, 1 at 2.10 and 1 at 2.12 Å)"}, "shortest_distances_of_other_pairs_Å": {"Mg–Mn": 2.77, "Mg–Mg": 2.87}, "lowest_mixture_of_other_formulas": [{"formula": "Mg3N2", "space_group": "Ia-3", "share_of_atoms": 0.556, "formation_energy_eV_per_atom": -0.922, "structure_is_from": "the Materials Project"}, {"formula": "MgMnN2", "space_group": "R-3m", "share_of_atoms": 0.444, "formation_energy_eV_per_atom": -0.854, "structure_is_from": "the Materials Project"}], "energy_above_that_mixture_meV_per_atom": 126}, "structure": {"cell": {"a": 5.278, "b": 5.355, "c": 8.112, "alpha": 73.09, "beta": 83.66, "gamma": 69.48}, "sites": [["Mg", "2i", 0.2159, 0.3405, 0.294], ["Mg", "2i", 0.2424, 0.5558, 0.9199], ["Mg", "2i", 0.2402, 0.9784, 0.0847], ["Mg", "2i", 0.2529, 0.752, 0.4947], ["Mn", "2i", 0.233, 0.1047, 0.7287], ["N", "2i", 0.0149, 0.2997, 0.879], ["N", "2i", 0.016, 0.9106, 0.6983], ["N", "2i", 0.3243, 0.327, 0.5333], ["N", "2i", 0.4906, 0.8051, 0.8892]], "relaxed_in": "r²SCAN", "before_relaxation": {"source": "a calculated one from the Materials Project", "space_group": "P-1", "cell": {"a": 5.387, "b": 5.409, "c": 8.131, "alpha": 72.42, "beta": 85.6, "gamma": 69.22}, "sites": [["Mg", "2i", 0.2334, 0.3259, 0.3003], ["Mg", "2i", 0.2364, 0.555, 0.9197], ["Mg", "2i", 0.2444, 0.9716, 0.0899], ["Mg", "2i", 0.2481, 0.7467, 0.5023], ["Mn", "2i", 0.2234, 0.107, 0.7309], ["N", "2i", 0.0033, 0.3036, 0.8774], ["N", "2i", 0.0075, 0.9103, 0.6981], ["N", "2i", 0.3438, 0.314, 0.5453], ["N", "2i", 0.489, 0.8072, 0.887]]}}, "notes_on_the_results": {"notes": ["Through its 4 to 5 N, each Mg shares edges with 2 to 7 Mg and 0 to 2 Mn, and corners with 6 to 8 Mg (Mg–N–Mg 88 to 172°) and 1 to 4 Mn. Through its 4 N, Mn shares edges with 3 Mg, and corners with 12 Mg.", "The band gap is indirect, from a point near k = (0.15, 0.07, 0.04) to the zone-boundary point k = (0.5, 0, 0). The least direct gap lies at the zone-boundary point k = (0.5, 0, 0). Here k is in the reciprocal axes of the conventional cell.", "Without a U, the gap in r²SCAN of a compound with moments on an open d shell can be several times too narrow."]}, "run_times": {"relaxation_and_ground_state": ["The learned potential PET-OMat, first guess at the structure, which DFT may not use (18 atoms): 7 s on 4 vCPUs (Intel Xeon).", "r²SCAN single point, 30 runs: from 8 s (18 atoms, 60 k-points, spin-polarised) to 94 s (72 atoms, 64 k-points, spin-polarised, light settings) on 16 vCPUs (AMD EPYC), summing to 14 min.", "r²SCAN relaxation, 2 runs (18 atoms, spin-polarised, 7 steps): 41 s (196 k-points) and 50 s (120 k-points) on 16 vCPUs (AMD EPYC).", "r²SCAN single point with band energies, 2 runs (18 atoms, 196 k-points, spin-polarised): 37 s (bands at 53 k-points) and 67 s (bands at 348 k-points) on 16 vCPUs (AMD EPYC).", "Together these used 4.6 vCPU-hours."]}}